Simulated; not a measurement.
{"formula": "CrGa4", "space_group": "Im-3m", "property": "electric field gradients and quadrupole couplings", "method": {"name": "r²SCAN", "program": "dft", "known_error": "In our tests on 74 crystals, 83 quadrupole couplings of various elements lay typically 10% from the measured ones, and within 25% four times in five, though small ones can be far off."}, "notes": ["The gradients are for atoms at rest. Vzz is the tensor's principal value of largest size. A coupling is the size of eQVzz/h, for the isotope's tabulated quadrupole moment Q (Stone, IAEA, INDC(NDS)-0833, 2021)."], "structure": {"cell": {"a": 5.6}, "sites": [["Cr", "2a", 0, 0, 0], ["Ga", "8c", 0.25, 0.25, 0.25]], "relaxed_in": "r²SCAN", "starting_structure": "a calculated one from the Materials Project"}, "values": {"sites": {"Cr": {"Vzz_1e21_V_per_m2": 0.0}, "Ga": {"Vzz_1e21_V_per_m2": -19.4, "asymmetry": 0.0, "Vzz_axis": "along ⟨111⟩ (towards a neighbouring Cr)", "isotope": "69Ga", "quadrupole_coupling_size_MHz": 80.1, "highest_NQR_line_MHz": 40.1}}}, "ground_state": {"method": "r²SCAN", "program": "dft", "energy_above_hull_meV_per_atom": 0, "magnetic_order": "none"}, "notes_on_the_results": {"notes": ["By Löwdin's projections, Ga's p orbital along the axis of Vzz holds 0.85 electrons, and the two across it 0.53 each on average. These counts move charge from anions to cations, so they compare only between sites with like neighbours, and to about 0.03 electron. They can explain a change of tens of percent in a gradient, but no smaller one."]}, "run_times": {"this_property": ["r²SCAN single point with electric field gradients, 2 runs (5 atoms): 4 s (13×13×13 k-mesh) and 6 s (17×17×17 k-mesh) on 4 vCPUs (AMD EPYC).", "r²SCAN single point (5 atoms, 10×10×10 k-mesh): 3 s on 4 vCPUs (AMD EPYC).", "Together these used 52 vCPU-seconds."]}}